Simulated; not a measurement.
{"formula": "Ba3NpP2N6", "space_group": "P-3m1", "property": "relaxed structure and formation energy", "method": {"name": "r²SCAN", "program": "dft", "known_error": "On compounds of Pa to Cm in our tests, with or without rVV10, it missed over 50 measured formation enthalpies by 0.07 to 0.08 eV per atom and 147 volumes by 2.2% on average."}, "notes": ["A learned potential took the relaxation's first steps, and DFT finished it. No distortion of lower symmetry was looked for, except any that an order of spins or orbitals brings, so the crystal may be unstable against one.", "The values with spin–orbit coupling rest on a further run, with no atom moved and the spins started along c. All the others leave it out. With Pa to Cm we haven't tested the coupling's effect on the formation energy against measurement, and it can differ much between functionals and between programs.", "The hull is built from a list of measured and predicted phases of these elements, in the same method. Most of those were relaxed by a learned potential and then loosely by DFT, which in a few left the potential's cell as it was.", "In our tests the cohesive energies of Th to Cm missed by up to 1 eV per atom.", "A label such as Ba1 counts that element's sites, in the structure's order.", "The formation energy is relative to bcc Ba, α-Np, black P (measured enthalpies usually start from red P or else from white P, which lies higher) and N₂ molecules.", "Our list of phases has no other structure of this formula, so none was compared.", "A partly filled 5f shell has several states in r²SCAN, and a calculation can end in one that is up to 0.1 eV per atom above the lowest, with another gap and another ranking of the magnetic orders.", "The moments on neptunium are the spins alone, without the orbital moment, which opposes the spin and is usually as large or larger. The real moments on neptunium, and their order, may be quite different, or they may vanish.", "Neptunium has no stable isotope, so this crystal is radioactive.", "With spin–orbit coupling a gap in r²SCAN is usually too narrow, so it needn't be nearer the real one than the gap without.", "r²SCAN can choose the wrong magnetic order, or give one to a crystal that really has none."], "values": {"formation_energy_eV_per_atom": -1.136, "energy_above_hull_meV_per_atom": 86, "cohesive_energy_eV_per_atom": 4.97, "band_gap_eV": 0.49, "gap_is_direct": false, "least_direct_gap_eV": 0.56, "density_g_per_cm3": 6.29, "volume_Å3_per_atom": 17.49, "magnetic_order": "antiferromagnetic", "kind_of_order_is_decided_in_this_method": true, "net_moment_μB_per_formula_unit": 0.0, "formation_energy_with_spin_orbit_eV_per_atom": -1.152, "band_gap_with_spin_orbit_eV": 0.36, "dimensions_of_bonding": 3, "is_polar": false, "nearest_neighbours_Å": {"P–N": 1.69, "Np–N": 2.22, "Ba–N": 2.89}, "neighbours": {"Ba1": "6 N at 2.89 Å", "Ba2": "9 N (6 at 2.93 and 3 at 3.01 Å), 5 P (1 at 3.18, 3 at 3.43 and 1 at 3.92 Å) and 3 Np at 3.61 Å", "Np": "6 N at 2.22 Å [NpN₆ octahedron]", "P": "3 N at 1.69 Å and 8 Ba at 3.18 to 3.92 Å", "N": "1 P at 1.69 Å, 1 Np at 2.22 Å and 4 Ba (1 at 2.89, 2 at 2.93 and 1 at 3.01 Å)"}, "shortest_distances_of_other_pairs_Å": {"Ba–Np": 3.55}, "lowest_mixture_of_other_formulas": [{"formula": "Ba2PN3", "space_group": "P-1", "share_of_atoms": 0.446, "formation_energy_eV_per_atom": -1.112, "structure_is_by_analogy": true}, {"formula": "Ba3P3N7", "space_group": "P2/c", "share_of_atoms": 0.283, "formation_energy_eV_per_atom": -1.146, "structure_is_by_analogy": true}, {"formula": "Np2N3", "space_group": "Ia-3", "share_of_atoms": 0.208, "formation_energy_eV_per_atom": -1.549, "structure_is_from": "the Materials Project"}, {"formula": "Ba4P3", "space_group": "Pbam", "share_of_atoms": 0.063, "formation_energy_eV_per_atom": -1.263, "structure_is_from": "the Materials Project"}], "energy_above_that_mixture_meV_per_atom": 86}, "structure": {"cell": {"a": 5.847, "c": 7.091}, "sites": [["Ba", "1a", 0, 0, 0], ["Ba", "2d", "1/3", "2/3", 0.3203], ["Np", "1b", 0, 0, 0.5], ["P", "2d", "1/3", "2/3", 0.7681], ["N", "6i", 0.1781, 0.8219, 0.6824]], "relaxed_in": "r²SCAN", "before_relaxation": {"source": "a calculated one from the Alexandria database", "space_group": "P-3m1", "cell": {"a": 5.886, "c": 7.127}, "sites": [["Ba", "1a", 0, 0, 0], ["Ba", "2d", "1/3", "2/3", 0.3217], ["Np", "1b", 0, 0, 0.5], ["P", "2d", "1/3", "2/3", 0.7695], ["N", "6i", 0.1783, 0.8217, 0.68]]}}, "notes_on_the_results": {"notes": ["Through its 6 N, Ba1 shares faces with 2 Np, edges with 6 Ba, and corners with 6 Ba (Ba–N–Ba 173°) and 6 P. Through its 9 N, Ba2 shares faces with 3 Ba, 3 Np and 1 P, edges with 3 Ba and 3 P, and corners with 9 Ba. Through its 6 N, Np shares faces with 8 Ba, and corners with 6 P. Through its 3 N, P shares a face with 1 Ba, edges with 3 Ba, and corners with 3 Ba and 3 Np.", "Its gap is called direct or indirect in the zone of the magnetic cell, which is twice as large as the crystal's primitive cell and folds its bands. r²SCAN puts the filled 5f levels of neptunium too high and the empty ones too low, so the real gap may be much wider than r²SCAN's.", "Spin–orbit coupling changes the gap by at most a third, and on average narrows the direct gaps by under a third of the least one, so the bands are taken not to be inverted by it."]}, "run_times": {"relaxation_and_ground_state": ["The learned potential PET-OMat, first guess at the structure, which DFT may not use (12 atoms): 11 s on 4 vCPUs (AMD EPYC).", "r²SCAN single point, 6 runs: from 4 s (12 atoms, 100 k-points, light settings) to 23 s (12 atoms, 243 k-points, spin-polarised) on 4 vCPUs (AMD EPYC), summing to 75 s.", "r²SCAN single point, 8 runs (spin-polarised): from 9 s (12 atoms, 4×4×4 k-mesh) to 50 s (24 atoms, 144 k-points) on 16 vCPUs, summing to 3.3 min.", "r²SCAN relaxation, 2 runs (spin-polarised): 56 s (12 atoms, 100 k-points, 7 steps) and 3.3 min (24 atoms, 45 k-points, 5 steps) on 16 vCPUs (Intel Xeon).", "r²SCAN single point with band energies, 4 runs (24 atoms, spin-polarised): from 30 s (36 k-points, bands at 13 k-points) to 81 s (144 k-points, bands at 54 k-points) on 16 vCPUs (Intel Xeon), summing to 4.2 min.", "r²SCAN+SOC single point with band energies, 2 runs (24 atoms, 36 k-points): 3.6 min (bands at 13 k-points) and 52 min (with a search for the band edges over many further k-points) on 16 vCPUs (Intel Xeon).", "Together these used 18 vCPU-hours."]}}